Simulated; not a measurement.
{"material": "amorphous SiO₂/largely crystalline HfO₂ with an oxide layer of Hg, at 3.6×10¹⁴ cations/cm²", "family": "thinner and thicker dipole layers between amorphous silica and largely crystalline hafnia", "design": {"dopant": "Hg", "codopant": null, "share": 50, "cations": 4}, "added_cations_1e14_per_cm2": {"Hg": 3.63}, "method": "Learned potentials made this structure. NEP89 quenched the two films, and PET-MAD relaxed them, and then, with every mass set to 25 u, melted the middle of the stack at 5000 K, held it at 3200 K for 4.5 ps, cooled it to 1400 K in 9 ps and then to 100 K, and relaxed it. r²SCAN at 500 eV (PAW, Γ point, dipole correction) then relaxed it for up to 12 steps, towards 0.12 eV/Å. Atoms tagged 0 stayed where the potentials put them, and those tagged 2 moved as one body. The undoped stacks' and crystalline oxides' values were calculated beforehand in the DFT code, with the same PAW files. A threshold shift is the vacuum step of a blank, which is the same stack with a layer of HfO₂, less this stack's. The blank's layer has as many cations as this one. What HSE06 adds to the blank is taken from a blank with eight. No cell was tested for whether bonds still join the silica to the hafnia.", "check_against_measurements": "At this dose the method failed its check. With La, Al and Y, mean shifts from the blank were 0.165 V off, where predicting no shift gives 0.166, though the three came out in the measured order. From the stack with no layer, which wasn't the check's zero, they were 0.05 V off. The measured values were interpolated or scaled from other doses, and the other elements and quantities are unchecked at this one. No measured shift was compared for Hg.", "limits": "There is no silicon channel, gate metal or fixed charge, and the layer was put at the interface by hand. The potentials have no explicit long-range electrostatics. PET-MAD's energies favour large dipoles more than r²SCAN's do, so it probably exaggerates differences between layers. The slab's free faces can set its gap. The melt's height is fixed by an assumed volume for each oxide, which the added thickness mostly repeats.", "note": "This is one small glass. Its step scatters from glass to glass by 0.6 to 1.2 V, depending on the layer, so only the mean of many is a prediction. A state's shares are as the DFT code divides it among the atoms, and another division would give other shares.", "zero_of_the_shifts": "The blank only adds HfO₂ to HfO₂, which should shift nothing, yet its vacuum step lies 0.21 ± 0.05 V from that of the stack with no layer, for an unknown cause. So the zero of these shifts is unsure by about that much, and those from the blank were mostly more negative than the measured ones.", "threshold_shift_of_all_cells_V": {"mean": -0.625, "standard_error": 0.087, "cells": 96, "mean_from_the_stack_with_no_layer": -0.365}, "r2SCAN": {"vacuum_step_hafnia_less_silica_eV": -0.785, "slab_gap_eV": 1.161, "highest_filled_state_shares": {"O": 0.92, "Si": 0.02, "Hf": 0.01, "Hg": 0.05}, "lowest_empty_state_shares": {"O": 0.45, "Si": 0.05, "Hf": 0.0, "Hg": 0.5}, "threshold_shift_V": -0.57, "largest_force_left_eV_per_angstrom": 0.481, "dopants": {"Hg": {"effective_coordination_number": 2.71, "oxygen_bond_angstrom": 2.156, "share_of_its_oxygens_on_Si": 1.0, "share_of_its_oxygens_on_Hf": 0.11}}, "Si_O_Si_bridges": 41, "oxygens_on_one_Si": 15, "O_O_bonds": 0}, "structure_from_the_learned_potentials": {"cell_angstrom": [10.5, 10.5, 28.0], "elements": "O O O O O O Si Si O Si Si O Si Si O O O Si O O O O O Si O Si O O O O O O Si O O Si Si Si O Si O O O O Si O O O Si O O Si Si Si O Si O O O Si O Si O O O Si O O O Si O O O Hf O Hf O O Hf O O O O O Hf Hf O O O O O O Hf O Hf O O O O Hf O O O O O O Hf Hf Hf Hf O O Hf O O O Hf Hf O O O Hf O O O Hf Hf Hf O Hf O O O Hf Hf O O Hf O O O O O Hf Hg O O Hg O Hg Hg O", "tags": "01001011010111000000111110000110010111011001010100001110001000111111111121122112221212221211211211112221111212112222212221212222212112111211211111111111", "positions_angstrom": [[6.141, 8.973, 7.551], [9.864, 5.164, 12.709], [9.391, 1.949, 9.31], [10.166, 5.298, 6.504], [0.98, 7.776, 10.119], [6.963, 2.756, 8.663], [8.368, 3.216, 9.454], [1.029, 8.262, 14.902], [1.742, 6.793, 5.732], [4.727, 8.862, 10.769], [8.683, 5.002, 7.111], [8.667, 0.306, 11.477], [6.238, 5.214, 14.06], [3.285, 9.56, 13.631], [5.403, 3.307, 6.705], [3.148, 7.397, 7.909], [1.824, 9.548, 8.234], [3.17, 6.574, 6.505], [3.683, 3.306, 8.683], [4.172, 9.455, 9.3], [6.016, 9.78, 11.016], [7.245, 4.555, 12.958], [8.76, 6.917, 14.251], [3.775, 3.696, 10.298], [6.556, 1.164, 12.985], [0.199, 6.823, 6.255], [8.494, 9.266, 6.826], [4.538, 7.1, 5.776], [6.724, 8.22, 5.255], [3.439, 2.427, 11.209], [0.759, 1.609, 14.636], [7.877, 6.436, 6.889], [0.592, 8.653, 8.82], [3.172, 5.249, 10.249], [10.077, 9.801, 9.304], [9.003, 0.4, 9.866], [10.009, 5.875, 14.206], [7.858, 0.181, 12.971], [7.638, 0.006, 9.065], [7.619, 7.537, 13.261], [3.78, 9.169, 12.107], [3.407, 5.007, 6.756], [8.854, 4.558, 8.684], [0.841, 6.792, 14.267], [5.357, 8.448, 6.194], [6.238, 6.824, 13.756], [4.016, 9.436, 6.536], [3.998, 8.994, 14.947], [8.147, 7.855, 6.044], [7.968, 3.675, 6.425], [6.979, 1.038, 6.717], [7.304, 10.127, 7.538], [2.293, 1.433, 15.148], [4.768, 5.754, 10.098], [7.504, 9.145, 13.368], [4.506, 4.257, 7.672], [0.11, 7.644, 7.657], [5.345, 5.358, 8.585], [7.926, 7.12, 11.722], [3.329, 9.028, 7.984], [9.567, 7.525, 5.277], [6.842, 2.643, 7.053], [8.434, 3.561, 11.011], [9.235, 2.87, 13.496], [4.995, 7.26, 10.576], [8.683, 4.028, 12.54], [3.144, 2.8, 15.327], [1.504, 2.762, 17.14], [5.258, 4.329, 10.808], [9.641, 1.892, 14.73], [10.123, 4.795, 15.357], [1.747, 9.073, 13.71], [10.352, 3.57, 22.743], [3.599, 9.2, 16.948], [8.467, 10.404, 17.191], [10.35, 10.26, 21.218], [5.101, 9.142, 20.93], [6.689, 5.278, 19.077], [4.999, 6.65, 18.628], [5.1, 6.42, 20.731], [5.101, 3.89, 20.921], [6.848, 3.571, 22.74], [3.397, 2.548, 18.768], [8.6, 9.145, 20.925], [5.149, 1.392, 18.539], [6.85, 5.009, 21.211], [10.353, 6.376, 22.683], [10.348, 1.127, 22.694], [5.15, 2.75, 16.992], [1.599, 9.14, 20.926], [4.871, 5.268, 17.169], [10.186, 9.05, 15.269], [1.6, 7.668, 22.315], [3.323, 0.008, 18.981], [3.322, 3.823, 17.149], [8.601, 3.895, 20.929], [8.827, 0.585, 14.218], [1.704, 5.259, 17.08], [7.054, 2.503, 18.531], [6.825, 9.145, 17.61], [5.108, 1.169, 20.734], [8.6, 6.422, 20.728], [3.347, 8.816, 22.745], [6.822, 0.017, 19.158], [3.316, 5.296, 19.152], [3.251, 7.818, 18.531], [6.613, 4.168, 17.283], [1.6, 2.421, 22.319], [8.582, 6.517, 18.64], [5.1, 7.669, 22.317], [10.412, 7.674, 18.604], [8.549, 4.901, 17.491], [10.352, 5.007, 21.211], [3.351, 6.374, 22.687], [1.605, 6.417, 20.729], [10.349, 8.817, 22.742], [3.35, 10.254, 21.217], [10.03, 9.101, 17.214], [6.85, 6.377, 22.686], [6.851, 8.818, 22.743], [8.601, 1.175, 20.734], [1.677, 1.354, 18.555], [1.602, 3.888, 20.925], [6.919, 4.755, 15.448], [3.352, 3.568, 22.742], [3.351, 5.006, 21.212], [8.6, 7.672, 22.313], [5.102, 2.423, 22.316], [3.353, 1.126, 22.686], [8.691, 1.387, 18.552], [1.596, 1.168, 20.736], [6.828, 7.763, 19.065], [5.268, 7.968, 17.06], [6.851, 10.26, 21.218], [10.415, 4.046, 17.203], [0.044, 10.453, 18.834], [5.25, 10.492, 17.111], [8.601, 2.422, 22.32], [8.402, 7.87, 17.101], [10.266, 2.528, 18.808], [6.855, 1.128, 22.694], [2.33, 0.449, 16.513], [1.688, 8.227, 16.455], [1.654, 6.548, 18.582], [1.174, 1.108, 11.526], [3.16, 0.703, 13.891], [10.441, 5.238, 19.086], [9.77, 7.325, 11.037], [4.777, 4.564, 13.931], [5.207, 2.509, 14.006], [5.032, 1.098, 11.122], [9.302, 2.358, 16.27]]}, "structure_after_r2SCAN": {"cell_angstrom": [10.5, 10.5, 28.0], "elements": "O O O O O O Si Si O Si Si O Si Si O O O Si O O O O O Si O Si O O O O O O Si O O Si Si Si O Si O O O O Si O O O Si O O Si Si Si O Si O O O Si O Si O O O Si O O O Si O O O Hf O Hf O O Hf O O O O O Hf Hf O O O O O O Hf O Hf O O O O Hf O O O O O O Hf Hf Hf Hf O O Hf O O O Hf Hf O O O Hf O O O Hf Hf Hf O Hf O O O Hf Hf O O Hf O O O O O Hf Hg O O Hg O Hg Hg O", "tags": "01001011010111000000111110000110010111011001010100001110001000111111111121122112221212221211211211112221111212112222212221212222212112111211211111111111", "positions_angstrom": [[6.141, 8.973, 7.551], [9.841, 4.995, 12.508], [9.391, 1.949, 9.31], [10.166, 5.298, 6.504], [0.959, 7.765, 10.115], [6.963, 2.756, 8.663], [8.362, 3.197, 9.401], [1.1, 8.044, 14.672], [1.742, 6.793, 5.732], [4.754, 8.893, 10.734], [8.683, 5.002, 7.111], [8.733, 0.288, 11.446], [6.154, 5.164, 13.921], [3.227, 9.577, 13.516], [5.403, 3.307, 6.705], [3.148, 7.397, 7.909], [1.824, 9.548, 8.234], [3.17, 6.574, 6.505], [3.683, 3.306, 8.683], [4.172, 9.455, 9.3], [6.069, 9.786, 10.964], [7.117, 4.663, 12.7], [8.802, 6.743, 14.092], [3.626, 3.781, 10.244], [6.569, 1.082, 12.938], [0.199, 6.823, 6.255], [8.494, 9.266, 6.826], [4.538, 7.1, 5.776], [6.724, 8.22, 5.255], [3.137, 2.486, 11.088], [0.665, 1.749, 14.338], [7.877, 6.436, 6.889], [0.592, 8.653, 8.82], [3.092, 5.338, 10.148], [10.077, 9.801, 9.304], [9.005, 0.394, 9.834], [10.042, 5.693, 14.01], [7.87, 0.081, 12.879], [7.638, 0.006, 9.065], [7.623, 7.436, 13.187], [3.796, 9.331, 11.998], [3.407, 5.007, 6.756], [8.854, 4.558, 8.684], [0.89, 6.571, 14.046], [5.357, 8.448, 6.194], [6.24, 6.799, 13.779], [4.016, 9.436, 6.536], [4.038, 9.035, 14.77], [8.147, 7.855, 6.044], [7.968, 3.675, 6.425], [6.979, 1.038, 6.717], [7.304, 10.127, 7.538], [2.143, 1.512, 15.289], [4.724, 5.778, 10.077], [7.554, 9.049, 13.293], [4.506, 4.257, 7.672], [0.11, 7.644, 7.657], [5.345, 5.358, 8.585], [7.864, 7.065, 11.625], [3.329, 9.028, 7.984], [9.567, 7.525, 5.277], [6.842, 2.643, 7.053], [8.278, 3.433, 10.952], [8.941, 2.83, 13.41], [4.983, 7.266, 10.595], [8.524, 4.012, 12.414], [3.183, 2.753, 15.098], [1.485, 2.446, 16.652], [5.094, 4.305, 10.816], [9.467, 1.888, 14.591], [10.203, 4.543, 15.088], [1.808, 8.82, 13.463], [10.421, 3.381, 22.457], [3.639, 9.055, 16.769], [8.537, 10.26, 16.92], [10.419, 10.071, 20.932], [5.17, 8.953, 20.645], [6.776, 5.124, 18.787], [5.084, 6.507, 18.367], [5.169, 6.231, 20.445], [5.17, 3.701, 20.635], [6.918, 3.382, 22.455], [3.383, 2.386, 18.452], [8.669, 8.956, 20.639], [5.213, 1.234, 18.285], [6.919, 4.82, 20.926], [10.422, 6.187, 22.397], [10.417, 0.938, 22.409], [5.205, 2.609, 16.74], [1.669, 8.951, 20.64], [4.984, 5.128, 16.888], [10.277, 8.884, 15.011], [1.669, 7.479, 22.029], [3.388, -0.17, 18.691], [3.434, 3.776, 16.971], [8.67, 3.706, 20.643], [8.835, 0.497, 14.126], [1.743, 5.028, 16.853], [7.127, 2.34, 18.268], [6.879, 9.002, 17.331], [5.177, 0.98, 20.448], [8.67, 6.233, 20.443], [3.416, 8.627, 22.459], [6.893, -0.13, 18.863], [3.397, 5.099, 18.832], [3.307, 7.634, 18.304], [6.723, 3.993, 17.044], [1.67, 2.232, 22.034], [8.635, 6.39, 18.375], [5.169, 7.48, 22.032], [10.476, 7.509, 18.323], [8.631, 4.802, 17.178], [10.422, 4.818, 20.926], [3.42, 6.184, 22.401], [1.674, 6.228, 20.443], [10.418, 8.628, 22.456], [3.419, 10.065, 20.931], [10.083, 8.947, 16.953], [6.919, 6.188, 22.4], [6.92, 8.629, 22.458], [8.671, 0.986, 20.448], [1.705, 1.164, 18.318], [1.671, 3.699, 20.639], [6.946, 4.482, 15.162], [3.421, 3.378, 22.456], [3.42, 4.817, 20.926], [8.669, 7.483, 22.028], [5.171, 2.234, 22.03], [3.422, 0.936, 22.4], [8.757, 1.212, 18.302], [1.666, 0.979, 20.451], [6.894, 7.616, 18.778], [5.304, 7.836, 16.808], [6.92, 10.071, 20.933], [10.463, 3.897, 17.004], [0.082, 10.285, 18.578], [5.3, 10.367, 16.856], [8.67, 2.233, 22.034], [8.463, 7.732, 16.823], [10.388, 2.367, 18.532], [6.924, 0.939, 22.408], [2.224, 0.225, 16.356], [1.776, 7.998, 16.2], [1.706, 6.391, 18.335], [1.698, 2.314, 12.543], [2.896, 0.675, 13.841], [10.499, 5.071, 18.8], [9.697, 7.336, 10.941], [4.694, 4.531, 13.788], [5.279, 2.446, 14.037], [5.105, 1.182, 11.193], [9.228, 2.244, 16.148]]}, "run_times": ["melt and quench of 2 cells with the learned potential PET-MAD, 64 runs (152 atoms): 1,968 to 5,319 s each on 4 vCPUs (AMD EPYC, Intel Xeon).", "r²SCAN relaxation, 122 runs (152 atoms): 125 to 1,780 s each on 16 vCPUs (AMD EPYC, Intel Xeon).", "HSE06 single point, 4 runs (152 atoms): 335 to 426 s each on 16 vCPUs (AMD EPYC)."]}